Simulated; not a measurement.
{"material": "amorphous Ti₅₃Si₄₇ oxide", "family": "optical oxide films and glasses", "design": {"base": "Ti", "second": "Si", "second_percent": 47, "third": null, "third_percent": 0, "fourth": null, "fourth_percent": 0}, "nominal_atomic_percent": {"O": 66.67, "Si": 15.67, "Ti": 17.67}, "method": "One cell of this glass, which learned potentials quenched from the melt and DFT then relaxed. One cell's values scatter about the glass's. Springs kept the hot anions from pairing. So fast a quench leaves more disorder than a real glass has, and the composition may really crystallise or unmix. VASP then calculated the cells in r²SCAN+rVV10 at one k-point, without spin. A cell counts as relaxed if no force is over 0.15 eV/Å. A learned potential proposes how the ions follow a strain or a field, and directions in which it slides are pinned. That can leave one cell's modulus a fifth too high. The moduli are Voigt's averages, an upper bound. Neighbours are counted within 1.32 times the cation's usual distance to its three nearest anions, and their means are over the cations. The mean bond length averages each kind of bond's median. The formation energy is from the elements' crystals and molecules, whose runs had their own cutoff and k-meshes, with no correction. The electrons' responses are plain r²SCAN's. The spectrum is of independent electrons on a finer mesh, with the empty bands raised by HSE06's shift. Tauc's line is fitted where α is 30,000 to 200,000 per cm, and no gap is given where it ends well below the cells' lowest transitions. The index is at 633 nm, from ε∞ in a finite field, with that spectrum's dispersion.", "check_against_measurements": {"summary": "Against measurements on dense films and bulk glasses of oxides and oxynitrides, this method's mean error, and its root-mean-square error in a change, were: density 1% low and 5% (45 cases); Young's modulus 18% low and 21% (29 cases); index 1% high and 3% (34 cases); dielectric constant κ 3% low and 37% (76 cases); Tauc gap 13% low and 23% (31 cases, and 1 with no value). Over amorphous materials of all sorts, they were 1% high and 2% for 50 bond lengths, and 1% high and 13% for 53 coordination numbers. No formation energy or thermal conductivity was compared.", "properties": {"density": {"bar": "met", "least_change_taken_as_resolved": "12%"}, "Young's modulus": {"bar": "missed, with an error in a change of 21% (23% among films), against a bar of 11% and 64% for predicting no change", "least_change_taken_as_resolved": "26%"}, "refractive index": {"bar": "missed, with an error in a change of 4.1% among films, against a bar of 3.5% and 19% for predicting no change", "least_change_taken_as_resolved": "7%"}, "dielectric constant κ": {"bar": "missed, with an error in a change of 37% (45% among films), against a bar of 15% and 90% for predicting no change", "least_change_taken_as_resolved": "57%"}, "Tauc gap": {"bar": "missed, with an error in a change of 23%, against a bar of 9% and 39% for predicting no change", "least_change_taken_as_resolved": "26%"}, "mean bond length": {"bar": "missed, with an error in a change of 2.7% among films, against a bar of 2% and 22% for predicting no change", "least_change_taken_as_resolved": "4%"}, "mean coordination number": {"bar": "missed, with an error in a change of 13% (15% among films), against a bar of 10% and 69% for predicting no change", "least_change_taken_as_resolved": "17%"}}}, "atoms_in_the_cell": {"O": 68, "Si": 16, "Ti": 18}, "density_g_per_cm3": 2.966, "youngs_modulus_gpa": 88.758, "mean_coordination": 4.618, "mean_bond_length_angstrom": 1.798, "formation_energy_ev_per_atom": -3.088, "bulk_modulus_gpa": 58.419, "shear_modulus_gpa": 35.595, "failures": [], "structure_from_the_learned_potential": {"cubic_cell_side_angstrom": 11.048, "positions_angstrom": {"O": [[3.352, 9.293, 10.205], [5.001, 5.555, 7.733], [3.663, 7.373, 6.362], [9.946, 0.082, 7.139], [1.324, 3.13, 7.019], [6.536, 5.629, 3.617], [10.234, 8.163, 6.685], [10.495, 3.318, 2.628], [1.879, 7.916, 2.059], [4.85, 8.499, 3.618], [1.826, 9.299, 6.648], [8.248, 1.583, 9.416], [7.911, 3.874, 2.163], [8.922, 2.633, 6.879], [9.753, 9.304, 9.315], [5.095, 2.766, 7.919], [7.274, 1.479, 1.43], [1.375, 7.313, 10.605], [1.323, 0.713, 6.029], [10.423, 3.061, 8.95], [4.172, 4.003, 5.705], [9.973, 7.48, 0.53], [1.319, 6.76, 7.036], [10.659, 5.138, 10.75], [7.963, 7.801, 7.901], [0.971, 5.205, 4.363], [9.574, 0.37, 2.208], [5.053, 9.9, 5.937], [2.85, 10.22, 4.431], [6.659, 4.163, 6.347], [6.133, 7.24, 5.984], [8.605, 4.291, 4.756], [9.601, 2.693, 0.388], [0.372, 9.745, 0.318], [10.05, 6.124, 2.915], [3.069, 10.007, 1.774], [2.204, 2.555, 4.35], [5.694, 5.078, 1.215], [3.2, 2.108, 9.483], [8.438, 10.317, 11.029], [9.056, 8.626, 2.694], [8.282, 1.611, 3.88], [10.487, 10.199, 4.584], [5.009, 8.239, 8.341], [5.681, 1.335, 10.025], [3.546, 4.009, 0.348], [6.958, 10.409, 3.609], [6.069, 9.674, 10.116], [5.515, 10.931, 1.308], [4.32, 10.977, 8.358], [2.006, 7.657, 4.498], [3.301, 1.393, 0.892], [3.51, 5.843, 2.526], [7.839, 6.507, 1.544], [10.794, 2.926, 5.22], [8.603, 6.773, 5.43], [1.233, 5.068, 1.686], [3.914, 1.323, 5.899], [7.095, 1.138, 6.36], [7.969, 9.255, 5.529], [7.517, 10.395, 8.151], [6.029, 2.373, 4.352], [10.575, 0.68, 10.111], [1.268, 2.765, 0.075], [4.275, 3.443, 2.783], [10.251, 5.329, 6.946], [10.488, 6.887, 8.972], [4.444, 0.88, 3.221]], "Si": [[9.716, 2.039, 9.958], [8.58, 8.06, 6.41], [3.998, 0.279, 1.769], [4.222, 4.619, 1.704], [4.647, 9.537, 9.275], [2.853, 2.603, 10.981], [4.998, 7.096, 7.175], [4.577, 1.545, 8.858], [1.234, 2.326, 5.601], [10.818, 6.767, 7.428], [7.029, 5.223, 2.104], [5.138, 4.096, 6.987], [10.081, 10.266, 10.577], [10.917, 6.704, 10.502], [2.156, 7.77, 6.121], [9.255, 7.183, 1.969]], "Ti": [[0.139, 3.891, 0.87], [0.138, 10.299, 6.19], [6.778, 0.325, 11.026], [1.938, 8.833, 0.38], [10.565, 3.551, 7.201], [10.395, 4.56, 4.006], [8.372, 0.932, 7.608], [3.35, 10.783, 6.093], [3.1, 8.845, 3.351], [6.108, 9.042, 4.886], [6.366, 1.002, 3.066], [8.909, 2.273, 2.169], [4.036, 2.68, 4.415], [7.635, 2.576, 5.389], [9.013, 10.286, 3.443], [1.776, 6.175, 2.963], [7.311, 5.568, 5.207], [7.904, 9.124, 9.212]]}}, "structure_relaxed_by_dft": {"cubic_cell_side_angstrom": 11.032, "positions_angstrom": {"O": [[3.35, 9.282, 10.192], [4.994, 5.551, 7.726], [3.67, 7.375, 6.352], [9.926, 0.089, 7.139], [1.314, 3.135, 7.0], [6.515, 5.618, 3.618], [10.237, 8.16, 6.663], [10.478, 3.306, 2.642], [1.884, 7.902, 2.063], [4.857, 8.485, 3.603], [1.825, 9.285, 6.652], [8.224, 1.567, 9.424], [7.897, 3.871, 2.169], [8.897, 2.628, 6.877], [9.742, 9.288, 9.291], [5.087, 2.761, 7.898], [7.279, 1.477, 1.427], [1.386, 7.279, 10.609], [1.322, 0.711, 6.03], [10.392, 3.065, 8.941], [4.152, 3.99, 5.69], [9.962, 7.472, 0.533], [1.323, 6.733, 7.027], [10.635, 5.126, 10.752], [7.971, 7.79, 7.871], [0.979, 5.192, 4.384], [9.576, 0.375, 2.203], [5.048, 9.886, 5.931], [2.831, 10.21, 4.425], [6.645, 4.156, 6.33], [6.138, 7.24, 5.982], [8.59, 4.286, 4.759], [9.582, 2.677, 0.401], [0.38, 9.724, 0.325], [10.056, 6.122, 2.914], [3.077, 9.983, 1.771], [2.191, 2.535, 4.326], [5.685, 5.075, 1.2], [3.182, 2.115, 9.453], [8.437, 10.291, 11.02], [9.04, 8.623, 2.703], [8.286, 1.592, 3.885], [10.478, 10.198, 4.579], [5.024, 8.233, 8.337], [5.664, 1.351, 10.018], [3.517, 4.01, 0.345], [6.948, 10.395, 3.596], [6.07, 9.689, 10.109], [5.518, 10.939, 1.306], [4.318, 10.964, 8.352], [1.996, 7.653, 4.497], [3.296, 1.391, 0.878], [3.506, 5.836, 2.528], [7.83, 6.507, 1.558], [10.761, 2.904, 5.214], [8.598, 6.801, 5.366], [1.234, 5.045, 1.709], [3.918, 1.321, 5.885], [7.063, 1.135, 6.348], [7.97, 9.279, 5.523], [7.499, 10.372, 8.138], [6.025, 2.36, 4.329], [10.563, 0.674, 10.087], [1.244, 2.745, 0.078], [4.286, 3.427, 2.767], [10.211, 5.33, 6.912], [10.485, 6.875, 8.96], [4.423, 0.865, 3.223]], "Si": [[9.701, 2.031, 9.952], [8.582, 8.066, 6.38], [3.992, 0.281, 1.757], [4.213, 4.611, 1.696], [4.65, 9.532, 9.267], [2.832, 2.602, 10.955], [5.001, 7.092, 7.17], [4.566, 1.547, 8.844], [1.225, 2.317, 5.585], [10.805, 6.757, 7.414], [7.014, 5.219, 2.101], [5.123, 4.093, 6.972], [10.076, 10.244, 10.564], [10.906, 6.69, 10.494], [2.157, 7.756, 6.121], [9.248, 7.183, 1.974]], "Ti": [[0.132, 3.881, 0.887], [0.133, 10.285, 6.19], [6.794, 0.339, 10.989], [1.948, 8.811, 0.382], [10.539, 3.546, 7.193], [10.384, 4.563, 4.02], [8.341, 0.928, 7.594], [3.337, 10.767, 6.08], [3.106, 8.832, 3.344], [6.105, 9.04, 4.874], [6.349, 0.989, 3.041], [8.903, 2.27, 2.182], [4.026, 2.663, 4.404], [7.619, 2.575, 5.373], [9.006, 10.288, 3.446], [1.776, 6.165, 2.976], [7.306, 5.577, 5.2], [7.898, 9.094, 9.199]]}}, "run_times": ["melt and quench on the learned potential PET-MAD-S 1.6 (with VASP's single points, to correct its pressure), 6 runs (102 atoms): 5,909 to 7,497 s each on 4 vCPUs (AMD EPYC).", "r²SCAN+rVV10 relaxation in VASP, 6 runs (102 atoms): 333 to 2,712 s each on 16 vCPUs (AMD EPYC, Intel Xeon).", "r²SCAN response to a field in VASP, 4 runs (102 atoms): 1,296 to 2,473 s each on 16 vCPUs (AMD EPYC, Intel Xeon).", "r²SCAN response to a field in VASP (again, by damped steps, as the Born charges had missed their sum rule) (102 atoms): 3,188 s on 16 vCPUs (AMD EPYC).", "r²SCAN+rVV10 force constants in VASP, 4 runs (102 atoms): 652 to 913 s each on 16 vCPUs (AMD EPYC, Intel Xeon).", "r²SCAN+rVV10 elastic constants in VASP, 6 runs (102 atoms): 857 to 2,068 s each on 16 vCPUs (AMD EPYC, Intel Xeon).", "HSE06 levels in VASP, 4 runs (102 atoms): 180 to 314 s each on 16 vCPUs (AMD EPYC, Intel Xeon).", "r²SCAN optical spectrum in VASP, 4 runs (102 atoms): 547 to 611 s each on 16 vCPUs (AMD EPYC, Intel Xeon)."]}